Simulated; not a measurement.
{"formula": "ZrTa4S8", "space_group": "P6_3/mmc", "property": "electric field gradients and quadrupole couplings", "method": {"name": "r²SCAN", "program": "dft", "known_error": "In our tests on 74 crystals, 83 quadrupole couplings of various elements lay typically 10% from the measured ones, and within 25% four times in five, though small ones can be far off."}, "notes": ["The gradients are for atoms at rest. Vzz is the tensor's principal value of largest size. A coupling is the size of eQVzz/h, for the isotope's tabulated quadrupole moment Q (Stone, IAEA, INDC(NDS)-0833, 2021). A site's number counts its element's sites in the structure's order.", "Spin–orbit coupling is left out, which can move the gradients at and beside Ta. In our tests it moved some heavy elements' by next to nothing, and Bi's in Bi₂Se₃ by over half."], "caution": "Some of these results are doubtful; see the notes after them.", "structure": {"cell": {"a": 6.655, "c": 12.955}, "sites": [["Zr", "2a", 0, 0, 0], ["Ta", "2b", 0, 0, 0.25], ["Ta", "6h", 0.4943, 0.9886, 0.25], ["S", "4f", "1/3", "2/3", 0.1264], ["S", "12k", 0.1686, 0.3372, 0.6288]], "relaxed_in": "r²SCAN", "starting_structure": "a guess, made by putting other elements into another crystal's structure, and relaxing or resizing it with learned potentials"}, "values": {"sites": {"Zr": {"Vzz_1e21_V_per_m2": -10.3, "asymmetry": 0.0, "isotope": "91Zr", "quadrupole_coupling_size_MHz": 43.7, "highest_NQR_line_MHz": 13.1}, "Ta1": {"Vzz_1e21_V_per_m2": -8.05, "asymmetry": 0.0, "isotope": "181Ta", "quadrupole_coupling_size_MHz": 617, "highest_NQR_line_MHz": 132}, "Ta2": {"Vzz_1e21_V_per_m2": -7.32, "asymmetry": 0.68, "isotope": "181Ta", "quadrupole_coupling_size_MHz": 561, "highest_NQR_line_MHz": 114}, "S1": {"Vzz_1e21_V_per_m2": -3.46, "asymmetry": 0.0, "Vzz_axis": "along c", "isotope": "33S", "quadrupole_coupling_size_MHz": 5.81, "highest_NQR_line_MHz": 2.9}, "S2": {"Vzz_1e21_V_per_m2": 1.39, "asymmetry": 0.0, "Vzz_axis": "at right angles to c", "isotope": "33S", "quadrupole_coupling_size_MHz": 2.33, "highest_NQR_line_MHz": 1.16}}}, "ground_state": {"method": "r²SCAN", "program": "dft", "energy_above_hull_meV_per_atom": 0, "magnetic_order": "none"}, "notes_on_the_results": {"notes": ["By Löwdin's projections, S1's p orbital along the axis of Vzz holds 1.57 electrons, and the two across it 1.45 each on average; S2's p orbital along the axis of Vzz holds 1.48 electrons, and the two across it 1.53 each on average. These counts move charge from anions to cations, so they compare only between sites with like neighbours, and to about 0.03 electron. In our tests an imbalance of under 0.2 electron followed the gradient poorly.", "At Zr, Ta1 and Ta2, a coarser mesh of k-points may change the gradient by up to a quarter, or by 0.04 × 10²¹ V/m² where it is small.", "The remaining notes are on the crystal's structure and ground state.", "The ground state's bands, in r²SCAN, touch or overlap only slightly, and that functional can close a real gap.", "Spin–orbit coupling takes the ground state's density of states at the Fermi level from 0.08 to 0.06 per eV per atom."]}, "run_times": {"this_property": ["r²SCAN single point with electric field gradients, 2 runs (26 atoms): 7 s (196 k-points) and 18 s (256 k-points) on 16 vCPUs.", "r²SCAN single point (26 atoms, 256 k-points): 33 s on 16 vCPUs (Intel Xeon).", "Together these used 15 vCPU-minutes."]}}